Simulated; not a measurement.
{"formula": "V5W4Rh", "space_group": "P4/mmm", "property": "optical response and colour of a metal", "method": {"name": "r²SCAN", "program": "dft", "known_error": "In our tests on 21 metals, its reflectance near 633 nm missed the measured one by 4 percentage points in the median, but by 19 to 28 in copper, TiN and AuAl₂, and in an earlier test by 38 in VN."}, "notes": ["The spectrum is that of independent particles, without local fields or spin–orbit coupling. The free electrons' damping isn't calculated, but taken as 0.1 eV. The transitions between bands are smeared by 0.1 eV, and their lifetimes, which would smooth peaks and dips, are left out.", "A reflectance is a flat surface's at normal incidence, and the colour is that of its mirror reflection in daylight. They and ε are means over polarisations. The film is free-standing and has that mean ε, and the sunlight is AM1.5G. The sphere is far smaller than the wavelength, and a value for a range is a mean over photon energy. The dip is the lowest clear local minimum from 390 to 750 nm, and its place is only rough.", "The lowest plasmon is taken as the first energy at which ε₁ rises through zero with an ε₂ under 2, or under 5 if that zero is sharp."], "values": {"unscreened_plasma_energy_of_free_electrons_eV": 4.56, "least_unscreened_plasma_energy_over_polarisations_eV": 3.74, "polarisation_of_plasmon_and_onset": "across c", "lowest_plasmon_eV": null, "interband_onset_eV": null, "reflectance_percent": {"450 nm": 56, "550 nm": 55, "633 nm": 62, "650 nm": 64}, "permittivity_at_633_nm": {"ε1": -7.1, "ε2": 23}, "dip_in_reflectance": {"wavelength_nm": 520, "reflectance_percent": 53}, "interband_ε2": {"0.5 eV": 132, "0.75 eV": 81, "1 eV": 61, "1.25 eV": 46, "1.5 eV": 36, "2 eV": 23, "3 eV": 21, "5 eV": 18}, "plasmonic_quality_−ε1/ε2_at_633_nm": 0.3, "colour_CIELAB": {"L*": 80, "a*": 4, "b*": 1, "C*": 5}, "sunlight_absorbed_by_an_opaque_piece_percent": 34, "daylight_through_a_10_nm_film_percent": 20, "width_of_hyperbolic_range_eV": 0.0, "absorption_of_a_small_sphere_in_water_um2_per_um3": {"400 to 700 nm": 11, "700 to 1350 nm": 3.3}, "mean_interband_ε2_from_800_to_2500_nm": 65}, "structure": {"cell": {"a": 3.057, "c": 15.277}, "sites": [["V", "1a", 0, 0, 0], ["V", "2g", 0, 0, 0.2021], ["V", "2g", 0, 0, 0.3993], ["W", "2h", 0.5, 0.5, 0.1004], ["W", "2h", 0.5, 0.5, 0.3026], ["Rh", "1d", 0.5, 0.5, 0.5]], "relaxed_in": "r²SCAN", "starting_structure": "a calculated one from the Alexandria database"}, "ground_state": {"method": "r²SCAN", "program": "dft", "energy_above_hull_meV_per_atom": 58, "magnetic_order": "none"}, "notes_on_the_results": {"notes": ["The free electrons' plasma energy is 4.56 eV (4.9 across c and 3.7 along c). The plasmon is given for light polarised across c, where the crystal conducts best. That polarisation's ε₁ first rises through zero at 2.29 eV, but with an ε₂ of 21 that is too damped to count as a plasmon. That polarisation has no plasmon up to 24 eV.", "For light polarised across c, the ε₂ of the transitions between bands is already over 1 at 0.3 eV, the lowest energy that is looked at, so no onset is given.", "At 633 nm, depending on the polarisation, it reflects 63% across c and 60% along c, a contrast of 3 points.", "The absorption of a small sphere of it in water has no strong, clear peak between 0.5 and 5 eV, but rises to 29 μm² per μm³ by 5 eV. The sphere's plasmon needs ε₁ near −3.5 and a small ε₂.", "From 2.70 eV to 3.92 eV, ε₁ is negative for one polarisation and positive for another, and that is the widest of several such stretches. But to count as hyperbolic it has to be larger in size than ε₂ in both, and no such range is 0.05 eV wide. Within that stretch it comes nearest at 3.76 eV, where ε is −3.3 + 21i across c and 1.5 + 20i along c."]}, "run_times": {"this_property": ["r²SCAN single point with independent-particle optics (10 atoms, 392 k-points, 166 bands, k·p interpolation between the k-points): 2.0 min on 4 vCPUs (AMD EPYC)."]}}